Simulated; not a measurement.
{"property": "XPS core-level shifts at a defect", "host": "Hf₀.₅Zr₀.₅O₂ in hafnia's polar orthorhombic form, with Hf and Zr in alternate (001) planes", "formula": "HfZrO4", "space_group": "Pc", "defect": "Ti on a site of Hf", "symbol": "Ti_Hf(0)", "charge": 0, "series": ["Core-level shifts of the host's atoms around a guest on a site of Hf in Hf₀.₅Zr₀.₅O₂ in hafnia's polar orthorhombic form, with Hf and Zr in alternate (001) planes"], "method": "Every value is calculated by DFT, and not measured, in the plane-wave PAW program VASP 6.6.1. The cell has 144 sites, on a lattice from r²SCAN in our DFT code, with one mean-value k-point, a cutoff of 410 eV and the PAW files Hf_sv_GW, O, Ti_sv and Zr_sv. The start is the lowest state of this charge in an earlier search of many sites, shapes and spins, in r²SCAN and HSE06. Its relaxation is in the meta-GGA r²SCAN, as a closed shell. That state's bonds, charges and core levels are used to choose at most three atoms, within 5.5 Å of the defect. On that structure, r²SCAN, the screened hybrid HSE06 and the GGA PBEsol give each one's binding energy as the difference of two total energies (ΔSCF), without and with a whole core hole. Its electron leaves the cell, the valence electrons relax, and the atoms and the other core electrons are held. The hole has no spin, and there is no spin–orbit coupling. Such an energy holds a constant of the PAW file, so only its shift is given, from a reference in the same supercell. Our own code aligns each cell with the perfect one by its far atoms' core levels, and takes out the potential of a charged defect's images, as Kumagai and Oba's point charges (Phys. Rev. B 89, 195205) in the crystal's calculated static permittivity. Bader charges are from critic2, with the smooth valence density summed in the whole density's basins, so they can differ from all-electron ones. The warm-ups start from neutral atoms' density, which in a charged cell draws a harmless warning from VASP's mixer (BRMIX).", "definitions": "A positive shift is to a higher binding energy. It's that between two peaks of one sample, with one Fermi level, in the limit of few defects. A defect that moves the Fermi level also moves all the peaks together, which isn't counted. A charged defect's own potential is counted, with no screening by free carriers or by a nearby defect of the other sign. The initial-state part is from the Kohn–Sham core level in the ground state, and the screening part is the rest, which is negative where the electrons screen the hole better than at the reference. The final state is the one that an SCF with a closed shell reached, and there are no satellites, widths or intensities. Few atoms lie beside a dilute defect, so a shift doesn't show that its peak could be seen. A small v is a vacancy.", "lab_check": "This method missed its lab check, whose mark was a mean miss of 25%. On 36 shifts of a host's atom with one or two known bonds changed, r²SCAN's mean miss was 0.63 eV, or 56% of the measured shifts' mean size (59% in HSE06 and 52% in PBEsol). Of the 34 that were measured at 0.3 eV or more, it gave 33 the right sign and 1 almost no shift, but it gave the smaller shift of Si–H in silicon the wrong sign. All are lines of O, C, Si, Ge or As, so no metal's line was checked, and none was measured at a lone defect in a bulk crystal. They are of the same bond at a surface, at an interface or in a film, where its strain, screening and charge differ. Our shift was too large in 13 of the 14 where our defect was charged (mostly O–H), and too small in 15 of the 22 where it was neutral. On 6 shifts between two forms of a guest, mostly in heavily doped or implanted samples, r²SCAN's mean miss was 2.55 eV (89%), with every sign right. Most of that miss is from two shifts in SiO₂ between forms of opposite charge, which it made about 2.5 times too large.", "known_error": "In our tests in r²SCAN, a cell about twice as large moved 35 shifts at 16 charged defects by a mean 0.02 eV (1.5% of their mean size) and at most 0.08, and 12 shifts at 6 neutral ones by a mean 0.04 eV (6%) and at most 0.15, at a deep defect in silicon. A cutoff of 600 eV with harder PAW files for the light elements moved 20 shifts by a mean 0.01 eV (0.7%). Like atoms' core levels in the perfect cells differ by up to 0.04 eV, and mostly by under 0.01, so a shift of under 0.1 eV means little. Searching 61 defects again, with three times the random moves, found a lower state at 7 of their 183 stable charges (4%).", "notes": ["Ti's own line isn't given, as this defect is the reference for Ti's other forms in this crystal."], "lines": [{"line": "O 1s", "atom": "O2", "which": "the O whose bonds the defect changes most, or one of several such, which is on or near a site of its own, 1.9 Å from the nearest part of the defect", "neighbours_in_r²SCAN": "1 Ti at 1.87 Å, 1 Hf at 2.21 Å and 1 Zr at 2.26 Å", "Bader_charge_in_r²SCAN_e": -1.24, "against": "the line of O on the same kind of site in the perfect crystal", "shift_eV": {"r²SCAN": 0.04, "HSE06": 0.06, "PBEsol": 0.03}, "shift_from_the_mean_line_of_all_its_sites_eV": {"r²SCAN": -0.18, "HSE06": -0.18, "PBEsol": -0.2}, "agreement_between_methods": "The three methods agree that it's within 0.1 eV of zero. They span 0.03 eV.", "parts_in_r²SCAN_eV": {"initial_state": 0.38, "screening": -0.34}, "alignment_and_images_included_in_r²SCAN_eV": -0.04, "reference_sites_in_r²SCAN": [{"share": 0.25, "neighbours": "2 Hf at 2.12 to 2.24 Å and 2 Zr at 2.15 to 2.26 Å", "Bader_charge_e": -1.34, "shift_from_the_mean_eV": 0.21}, {"share": 0.25, "neighbours": "2 Hf at 2.13 to 2.25 Å and 2 Zr at 2.13 to 2.26 Å", "Bader_charge_e": -1.34, "shift_from_the_mean_eV": 0.23}, {"is_this_atom's": true, "share": 0.25, "neighbours": "2 Hf at 2.04 to 2.13 Å and 1 Zr at 2.17 Å", "Bader_charge_e": -1.32, "shift_from_the_mean_eV": -0.22}, {"share": 0.25, "neighbours": "2 Zr at 2.04 to 2.16 Å and 1 Hf at 2.13 Å", "Bader_charge_e": -1.32, "shift_from_the_mean_eV": -0.22}]}, {"line": "O 1s", "atom": "O8", "which": "of the O at and around the defect, the one with the largest negative initial-state shift, which is on or near a site of its own, 2.4 Å from the nearest part of the defect", "neighbours_in_r²SCAN": "1 Hf at 2.08 Å, 2 Zr at 2.09 to 2.21 Å and 1 Ti at 2.41 Å", "Bader_charge_in_r²SCAN_e": -1.31, "against": "the line of O on the same kind of site in the perfect crystal", "shift_eV": {"r²SCAN": -0.34, "HSE06": -0.34, "PBEsol": -0.32}, "shift_from_the_mean_line_of_all_its_sites_eV": {"r²SCAN": -0.11, "HSE06": -0.1, "PBEsol": -0.09}, "agreement_between_methods": "The three methods agree on the sign. They span 0.02 eV, or 6% of their mean size.", "parts_in_r²SCAN_eV": {"initial_state": -0.22, "screening": -0.12}, "alignment_and_images_included_in_r²SCAN_eV": -0.04, "reference_sites_in_r²SCAN": [{"share": 0.25, "neighbours": "2 Hf at 2.12 to 2.24 Å and 2 Zr at 2.15 to 2.26 Å", "Bader_charge_e": -1.34, "shift_from_the_mean_eV": 0.21}, {"is_this_atom's": true, "share": 0.25, "neighbours": "2 Hf at 2.13 to 2.25 Å and 2 Zr at 2.13 to 2.26 Å", "Bader_charge_e": -1.34, "shift_from_the_mean_eV": 0.23}, {"share": 0.25, "neighbours": "2 Hf at 2.04 to 2.13 Å and 1 Zr at 2.17 Å", "Bader_charge_e": -1.32, "shift_from_the_mean_eV": -0.22}, {"share": 0.25, "neighbours": "2 Zr at 2.04 to 2.16 Å and 1 Hf at 2.13 Å", "Bader_charge_e": -1.32, "shift_from_the_mean_eV": -0.22}]}], "structure_in_r²SCAN": {"shape": "One Ti lies on a 7-fold site of Hf, with 7 O at 1.87 to 2.41 Å.", "largest_force_eV_per_Å": 0.02, "triplet_above_the_closed_shell_at_this_structure_and_k_point_eV": 3.75, "nearest_and_most_shifted_atoms": {"columns": "atom, x, y and z (Å from the defect's middle), Bader charge (e), and initial-state shift (eV; Hf 4f, O 1s and Zr 3d) from its own site in the perfect crystal, or for one of the defect's own atoms from its reference", "rows": ["Ti1 0.000 0.000 0.000 +2.32 –", "O2 -0.911 1.485 -0.690 -1.24 +0.38", "O3 0.453 0.912 1.711 -1.26 +0.20", "O4 1.660 0.942 -0.709 -1.28 +0.12", "O5 0.934 -1.355 -1.233 -1.30 +0.05", "O6 -1.374 -1.004 1.163 -1.31 +0.00", "O7 1.217 -1.420 1.242 -1.31 -0.06", "O8 -1.677 -1.097 -1.330 -1.31 -0.22", "O9 -2.178 1.662 1.814 -1.31 +0.00", "Zr10 2.258 -0.065 2.499 +2.67 -0.02", "Zr11 2.240 -0.053 -2.544 +2.67 +0.02", "Zr12 -0.368 -2.390 2.468 +2.67 -0.04", "O13 0.480 0.932 -3.316 -1.31 +0.01", "Hf14 2.570 -2.405 -0.025 +2.65 +0.00", "Zr15 -0.380 -2.405 -2.542 +2.68 -0.03", "Hf16 -2.673 -2.396 -0.044 +2.65 -0.12", "Zr17 -0.355 2.616 -2.571 +2.67 +0.09", "Zr18 -3.004 -0.069 -2.567 +2.67 -0.09", "O19 -1.623 3.925 -1.270 -1.34 +0.10"]}, "primitive_cell_Å": ["0.0000 5.0511 0.0000", "-0.0077 0.0000 5.0781", "5.2654 0.0000 -0.0080"], "supercell_matrix": [[-2, 1, -1], [1, -2, -1], [-1, -2, 1]], "nearest_image_Å": 12.5}, "run_times": ["r²SCAN relaxation in VASP, with core levels and a triplet's single point (144 atoms): 2,182 s on 16 vCPUs (Intel Xeon).", "r²SCAN relaxation of the perfect cell in VASP, with core levels (144 atoms): 748 s on 16 vCPUs (AMD EPYC).", "r²SCAN single point in VASP, and its Bader charges in critic2, 2 runs (144 atoms): 243 to 267 s each on 16 vCPUs (AMD EPYC, Intel Xeon).", "r²SCAN single points without a core hole and with each, in VASP, from a semilocal warm-up, 2 runs (144 atoms): 716 to 1,071 s each on 16 vCPUs (AMD EPYC).", "HSE06 single point without a core hole, in VASP, from a semilocal warm-up, 2 runs (144 atoms): 1,276 to 1,858 s each on 16 vCPUs (AMD EPYC).", "HSE06 single point with a core hole, in VASP, from a semilocal warm-up, 6 runs (144 atoms): 907 to 1,398 s each on 16 vCPUs (AMD EPYC, Intel Xeon).", "PBEsol single points without a core hole and with each, in VASP, from a semilocal warm-up, 2 runs (144 atoms): 392 to 459 s each on 16 vCPUs (AMD EPYC, Intel Xeon).", "PBEsol single point without a core hole, in VASP, from a semilocal warm-up (144 atoms): 122 s on 16 vCPUs (AMD EPYC)."]}